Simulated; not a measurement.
{"formula": "PdAu14Sn", "space_group": "Amm2", "property": "Bader charges", "method": {"name": "r²SCAN, with Bader's analysis of the density", "program": "our DFT code", "known_error": "In our tests on over 100 crystals, our DFT code's and VASP's mean charges of an element differed by 0.01 e in the median, and by about 0.3 e at most, in perchlorates, where our DFT code's match a calculation with all the electrons."}, "notes": ["Sites are numbered by element in the order of the structure's list, and are given only where an element's atoms differ by 0.05 e or more.", "A Bader charge is not an oxidation state: in a salt it's usually smaller, and in an alloy it also counts how the atoms share the space.", "Our own script averages the atoms' charges, and gives any maximum of the density on a bond between two like atoms of a non-metal or metalloid to those atoms.", "Electrons between the atoms, as in an electride, count as an atom's unless the density has a maximum there.", "The values leave out spin–orbit coupling."], "values": {"mean_charges_e": {"Pd": -0.05, "Au": -0.06, "Sn": 0.9}, "charges_of_unlike_sites_e": {"Au1": -0.02, "Au2": -0.01, "Au3": -0.02, "Au4": -0.06, "Au5": -0.17, "Au6": 0.0, "Au7": -0.08}, "mean_basin_volumes_Å3": {"Pd": 16.2, "Au": 17.8, "Sn": 16.3}}, "structure": {"cell": {"a": 9.706, "b": 5.717, "c": 10.173}, "sites": [["Pd", "2a", 0, 0, 0], ["Au", "2b", 0.5, 0, 0.1662], ["Au", "2b", 0.5, 0, 0.6666], ["Au", "4c", 0.2483, 0, 0.8333], ["Au", "4c", 0.2528, 0, 0.3315], ["Au", "4d", 0, 0.2484, 0.2499], ["Au", "4e", 0.5, 0.2497, 0.9167], ["Au", "8f", 0.25, 0.2487, 0.0822], ["Sn", "2a", 0, 0, 0.4997]], "relaxed_in": "r²SCAN", "starting_structure": "a calculated one from the Alexandria database"}, "ground_state": {"method": "r²SCAN", "program": "our DFT code", "energy_above_hull_meV_per_atom": 28, "magnetic_order": "none"}, "run_times": {"this_property": ["Our DFT code, r²SCAN single point with Bader charges (16 atoms, 768 k-points): 96 s on 16 vCPUs (Intel Xeon)."]}}